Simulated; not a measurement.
{"formula": "Na2Te2O7", "space_group": "Imma", "property": "lattice thermal conductivity", "of": {"temperature_K": 600}, "method": {"name": "the phonons' Boltzmann equation with three-phonon, four-phonon and isotope scattering, and wave-like tunnelling between branches, on forces from r²SCAN", "program": "The DFT code, phono3py 4.13 and FourPhonon 1.3, with our own scripts for the force constants", "known_error": "In our tests near 300 K, some in PBEsol, crystals that were too anharmonic for this method or had imaginary modes came out at 0.3 to 4 times the measured value."}, "notes": ["The crystal is taken as perfectly ordered, and any mixing of its elements on one kind of site, as in a solid solution, would usually lower the conductivity, and greatly if their masses differ widely.", "An element's sites are numbered in the order in which the structure lists them.", "Wavevectors q are in the reciprocal axes of the conventional cell. After ≡ comes the shortest equivalent one.", "The values leave out spin–orbit coupling.", "The remaining notes are on the crystal's structure and ground state.", "The gap in r²SCAN is typically 20 to 30% too narrow, by our tests."], "caution": "Some of these results are doubtful; see the notes after them.", "values": {"conductivity_W_per_m_K": null}, "structure": {"cell": {"a": 7.251, "b": 10.124, "c": 7.46}, "sites": [["Na", "4a", 0, 0, 0], ["Na", "4c", 0.25, 0.25, 0.25], ["Te", "4b", 0, 0, 0.5], ["Te", "4d", 0.25, 0.25, 0.75], ["O", "4e", 0, 0.25, 0.8406], ["O", "8h", 0, 0.0815, 0.2816], ["O", "16j", 0.2069, 0.1208, 0.5689]], "relaxed_in": "r²SCAN", "starting_structure": "a calculated one from the Materials Project"}, "ground_state": {"method": "r²SCAN", "program": "dft", "energy_above_hull_meV_per_atom": 0, "magnetic_order": "none"}, "notes_on_the_results": {"notes": ["The conductivity isn't settled, since at 600 K the calculated widths of its phonons are on average 8.6% of their frequencies, and we trust this perturbation theory only up to 8%. Without four-phonon scattering, whose calculated rates are unsure once they are so high, the mean width would be 4.7%. The fitted force constants give no imaginary phonon.", "The solution itself came to 1.69 W/(m K), as a mean over directions. That and the figures below may be far off, and count as no values. In our tests, crystals that were too anharmonic mostly came out at 0.4 to 0.9 times their measured conductivities, but CuI at 4 times. The force constants were fitted to the forces in 64 randomly displaced supercells, with Born charges found by perturbation theory with r²SCAN.", "By direction, the solution came to 1.67 W/(m K) along a, 1.88 along b and 1.54 along c.", "The heat capacity is 3.07 MJ/(m³ K). In displacements as large as classical thermal motion's, the cubic forces are 20% of the harmonic ones. The strongest bonds set that figure, which says little of a loosely held atom. Over all the modes, most of which carry little heat, the phonons' widths are on average 8.6% of their frequencies, and would be 4.7% without four-phonon scattering. Four-phonon collisions make 25% of the scattering of those that carry the heat.", "Half of the heat is carried by phonons below 68 cm⁻¹, and nine tenths below 379, in a spectrum that reaches 845 and whose widest gap runs from 529 to 626. Half is carried by free paths of over 8.5 nm, in modes that hold 0.50% of the heat capacity. Half is carried by phonons that are faster than 3.2 km/s, and half by those that live longer than 2.3 ps. These medians follow whichever modes still carry the heat, so more scattering can raise them.", "By frequency, in steps of 100 cm⁻¹ from zero, the shares of the heat are 70, 10, 7, 5, 3 and 1%, with 5% above 600. By branch, counted from the lowest at each wavevector, the first 6 carry 22, 25, 22, 2, 2 and 0%, and the other 60 together 27%.", "These are the 8 modes with the largest shares of the heat on this mesh of 250 wavevectors, each with its number of equivalent wavevectors, its frequency, speed and lifetime, and their joint share: branch 3 at q = (0, 1/5, 0), ×2, 42 cm⁻¹, 6.2 km/s, 8.2 ps, 5.2%; branch 2 at q = (1/5, 1/5, 0), ×4, 44 cm⁻¹, 3.6 km/s, 7.7 ps, 4.1%; branch 3 at q = (0, 1/5, 1/5), ×4, 69 cm⁻¹, 5.5 km/s, 2.8 ps, 3.3%; branch 3 at q = (0, 0, 1/5), ×2, 51 cm⁻¹, 5.2 km/s, 4.6 ps, 3.2%; branch 3 at q = (1/5, 0, 1/5), ×4, 79 cm⁻¹, 5.6 km/s, 2.3 ps, 3.1%; branch 2 at q = (1/5, 1/5, 1/5), ×8, 58 cm⁻¹, 3.5 km/s, 3.1 ps, 2.7%; branch 1 at q = (1/5, 1/5, 1/5), ×8, 52 cm⁻¹, 3.3 km/s, 3.2 ps, 2.6%; branch 2 at q = (0, 0, 1/5), ×2, 37 cm⁻¹, 3.9 km/s, 6.6 ps, 2.6%. The modes nearest Γ also stand for the longer waves that the mesh misses, so their shares, and those of the lowest frequencies, depend on the mesh. The four-phonon rates are sampled at random, so the lifetime and share of a mode that is scattered mostly that way can be far off.", "It would be 31% higher without four-phonon scattering, the same with one isotope of each element, and the same by relaxation times. Tunnelling between modes gives 43% of it, or 0.73 W/(m K), which is left out of the shares of the heat above. Our own correction for the longest sound waves, which phono3py's mesh samples poorly, gives 10% of the conductivity. In grains of 100 nm, whose walls scatter every phonon, it is 1.58 W/(m K), or 93% as much. That includes 0.73 W/(m K) of tunnelling, which was calculated again with the walls' scattering added to the modes' widths. Of the heat in those grains, tunnelling aside, half is carried below 71 cm⁻¹ and nine tenths below 391, and the lowest three branches carry 65%. With tunnelling, the conductivity within such a grain is 1.58 W/(m K) along a, 1.73 along b and 1.43 along c. Tunnelling isn't calculated again for the mean values without four-phonon scattering and with one isotope of each element, but is held at 0.73 W/(m K).", "By the fitted force constants, the lowest optical mode at Γ is 82 cm⁻¹, with 100% of its kinetic energy on O (76% on O3 and 24% on O2); and the lowest mode of the waves that double the cell, at the zone-boundary point q = (0, 0, 1) ≡ (0, 1, 0), is 41 cm⁻¹, with 50% of its kinetic energy on O (39% on O3 and 12% on O2) and 46% on Te (46% on Te1). A mode can be low because its atoms are heavy, so these shares needn't show which atom is held most loosely.", "At 600 K its phonons are strongly damped. Heat then also shifts their frequencies, which is left out, and can change the value by a third or more.", "A separate calculation of its harmonic spectrum, by frozen waves, found no imaginary mode at its own wavevectors."]}, "run_times": {"this_property": ["Drawing of randomly displaced supercells: 3 s on 4 vCPUs (Intel Xeon).", "r²SCAN single point, 68 runs: from 9 s (66 atoms, 9 k-points) to 33 s (110 atoms, 12 k-points) on 16 vCPUs (AMD EPYC), summing to 23 min.", "r²SCAN DFPT permittivity and Born charges with their ground state (22 atoms, 72 k-points, further k-points of its own for the field's response): 44 s on 16 vCPUs (AMD EPYC).", "phono3py and FourPhonon, phonon Boltzmann transport with three-phonon scattering and randomly sampled four-phonon processes, after a fit of force constants to given forces (22 atoms, 250 three-phonon q-points): 5.8 min on 16 vCPUs (AMD EPYC).", "Together these used 7.8 vCPU-hours."]}}